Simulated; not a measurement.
{"formula": "HfRh6Ga5", "space_group": "Cmmm", "property": "orbital make-up of the electronic states", "method": {"name": "r²SCAN, with Löwdin's projections of the states", "program": "our DFT code", "known_error": "In our tests on 61 crystals, our DFT code and VASP agreed within 0.05 eV on a centre and 1 point on a share nine times in ten, but another choice of orbitals often changes a share by 10 to 60% of itself, and typically moves a centre by 0.1 eV, or by 0.3 for an early metal's d and 0.7 for a metal's p."}, "notes": ["Our DFT code projects the states on free atoms' orbitals, made orthogonal by Löwdin's method, and our own script averages over energy, so counts and shares are approximate.", "A shell's centre is the mean energy of the middle 80% of its filled states, over all its element's atoms, and its marks are the means around their 10% and 90% points. Its count includes its share of the bonds, so a formally empty shell has one too.", "Energies are from the Fermi level, and states are counted down to −12 eV, or −17 for Hf 5d, Ga 4s and Ga 4p. A shell may have gaps between its marks, so its centre is a mean and needn't be a level. Weight in a distant band can pull a mark far out, and the centre too.", "Densities of states are of both spins, and are converged to about 5%, except beside narrow peaks and in dips. Those at the Fermi level are averaged over about 0.1 eV, so beside a steep edge they take in its tail.", "The rest of the states lies in shells that aren't named, such as most elements' outer s, or in no orbital, as between the atoms. Most metals' empty p shells aren't projected on, so their neighbours' counts and shares take in part of that weight.", "These states are calculated without spin–orbit coupling, which would split Hf 5d."], "structure": {"cell": {"a": 4.19, "b": 12.565, "c": 6.443}, "sites": [["Hf", "2a", 0, 0, 0], ["Rh", "4l", 0, 0.5, 0.2635], ["Rh", "8n", 0, 0.1699, 0.2552], ["Ga", "2d", 0, 0, 0.5], ["Ga", "4i", 0, 0.333, 0], ["Ga", "4j", 0, 0.335, 0.5]], "relaxed_in": "r²SCAN", "starting_structure": "a calculated one from the Alexandria database"}, "values": {"filled_shells": {"Hf 5d": {"electrons_per_atom": 2.8, "centre_eV": -3.84, "lower_mark_eV": -6.9, "upper_mark_eV": -1.4}, "Rh 4d": {"electrons_per_atom": 8.4, "centre_eV": -3.16, "lower_mark_eV": -5.4, "upper_mark_eV": -1.5}, "Ga 4s": {"electrons_per_atom": 1.0, "centre_eV": -8.07, "lower_mark_eV": -10.1, "upper_mark_eV": -4.4}, "Ga 4p": {"electrons_per_atom": 2.1, "centre_eV": -4.55, "lower_mark_eV": -8.3, "upper_mark_eV": -1.6}}, "states_at_the_fermi_level_per_eV_per_atom": 0.27, "mean_states_per_eV_per_atom_in_ranges_from_the_fermi_level": {"−1.5 to 0 eV": 0.33, "−0.3 to 0 eV": 0.3, "0 to 0.3 eV": 0.31, "0 to 1.5 eV": 0.45}, "shares_at_the_fermi_level_percent": {"Rh 4d": 60, "Ga 4p": 22, "Hf 5d": 7, "Ga 4s": 5, "the rest": 7}, "states_at_the_fermi_level_per_eV_per_atom_of_its_element": {"Hf 5d": 0.22, "Rh 4d": 0.32, "Ga 4s": 0.031, "Ga 4p": 0.14}}, "ground_state": {"method": "r²SCAN", "program": "our DFT code", "energy_above_hull_meV_per_atom": 6, "magnetic_order": "none"}, "notes_on_the_results": {"notes": ["Within 1.5 eV of the Fermi level the density of states, per eV and atom and averaged over about 0.1 eV, is highest (0.76) at +0.75 eV. It stays above half of that from +0.38 to +1.23 eV. Within 1.5 eV of the Fermi level it is lowest (0.21) at −0.65 eV."]}, "run_times": {"this_property": ["Our DFT code, r²SCAN single point with density of states (12 atoms, 486 k-points, 2,890-point k-mesh for the density of states): 74 s on 16 vCPUs (AMD EPYC)."]}}